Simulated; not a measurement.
{"formula": "La2Cu3AlGe4", "space_group": "P-4m2", "property": "orbital make-up of the electronic states", "method": {"name": "r²SCAN, with Löwdin's projections of the states", "program": "our DFT code", "known_error": "In our tests on 61 crystals, our DFT code and VASP agreed within 0.05 eV on a centre and 1 point on a share nine times in ten, but another choice of orbitals often changes a share by 10 to 60% of itself, and typically moves a centre by 0.1 eV, or by 0.3 for an early metal's d and 0.7 for a metal's p."}, "notes": ["Our DFT code projects the states on free atoms' orbitals, made orthogonal by Löwdin's method, and our own script averages over energy, so counts and shares are approximate.", "A shell's centre is the mean energy of the middle 80% of its filled states, over all its element's atoms, and its marks are the means around their 10% and 90% points. Its count includes its share of the bonds, so a formally empty shell has one too.", "Energies are from the Fermi level, and states are counted down to −12 eV, or −17 for La 5d, Al 3p, Ge 4s and Ge 4p. A shell may have gaps between its marks, so its centre is a mean and needn't be a level. Weight in a distant band can pull a mark far out, and the centre too.", "Densities of states are of both spins, and are converged to about 5%, except beside narrow peaks and in dips. Those at the Fermi level are averaged over about 0.1 eV, so beside a steep edge they take in its tail.", "The rest of the states lies in shells that aren't named, such as most elements' outer s, or in no orbital, as between the atoms. Most metals' empty p shells aren't projected on, so their neighbours' counts and shares take in part of that weight.", "The d shell of La is wide enough to take in part of the neighbours' states, so its weight in the filled states and at the Fermi level can be too high.", "The f shell of La is empty in the free atom, so its count is mixed in from other states, and its weight in the filled states and at the Fermi level depends much on the projection."], "values": {"filled_shells": {"La 5d": {"electrons_per_atom": 2.2, "centre_eV": -3.04, "lower_mark_eV": -8.4, "upper_mark_eV": -0.7}, "La 4f": {"electrons_per_atom": 0.2, "centre_eV": -1.99, "lower_mark_eV": -5.4, "upper_mark_eV": -0.3}, "Cu 3d": {"electrons_per_atom": 9.7, "centre_eV": -3.65, "lower_mark_eV": -4.5, "upper_mark_eV": -2.5}, "Al 3p": {"electrons_per_atom": 2.0, "centre_eV": -4.74, "lower_mark_eV": -9.7, "upper_mark_eV": -1.7}, "Ge 4s": {"electrons_per_atom": 1.4, "centre_eV": -8.96, "lower_mark_eV": -10.9, "upper_mark_eV": -3.5}, "Ge 4p": {"electrons_per_atom": 3.0, "centre_eV": -3.34, "lower_mark_eV": -6.4, "upper_mark_eV": -0.9}}, "states_at_the_fermi_level_per_eV_per_atom": 0.17, "mean_states_per_eV_per_atom_in_ranges_from_the_fermi_level": {"−1.5 to 0 eV": 0.34, "−0.3 to 0 eV": 0.21, "0 to 0.3 eV": 0.23, "0 to 1.5 eV": 0.42}, "shares_at_the_fermi_level_percent": {"Ge 4p": 43, "La 5d": 24, "Cu 3d": 12, "La 4f": 7, "Ge 4s": 5, "Al 3p": 2, "the rest": 6}, "states_at_the_fermi_level_per_eV_per_atom_of_its_element": {"La 5d": 0.2, "La 4f": 0.055, "Cu 3d": 0.069, "Al 3p": 0.041, "Ge 4s": 0.021, "Ge 4p": 0.18}}, "structure": {"cell": {"a": 4.23, "c": 10.388}, "sites": [["La", "2g", 0, 0.5, 0.2574], ["Cu", "1a", 0, 0, 0], ["Cu", "2g", 0, 0.5, 0.6253], ["Al", "1b", 0.5, 0.5, 0], ["Ge", "1c", 0.5, 0.5, 0.5], ["Ge", "1d", 0, 0, 0.5], ["Ge", "2g", 0, 0.5, 0.8589]], "relaxed_in": "r²SCAN", "starting_structure": "a calculated one from the Alexandria database"}, "ground_state": {"method": "r²SCAN", "program": "our DFT code", "energy_above_hull_meV_per_atom": 12, "magnetic_order": "none"}, "notes_on_the_results": {"notes": ["Within 1.5 eV of the Fermi level the density of states, per eV and atom and averaged over about 0.1 eV, is highest (0.86) at the upper end of that range. Within 1.5 eV of the Fermi level it is lowest (0.12) at −0.05 eV."]}, "run_times": {"this_property": ["Our DFT code, r²SCAN single point with density of states (10 atoms, 324 k-points, 1,792-point k-mesh for the density of states): 32 s on 16 vCPUs (AMD EPYC)."]}}